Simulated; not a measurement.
{"formula": "Pb2ScInS5", "space_group": "Cmc2_1", "property": "electric field gradients and quadrupole couplings", "method": {"name": "r²SCAN", "program": "dft", "known_error": "In our tests on 74 crystals, 83 quadrupole couplings of various elements lay typically 10% from the measured ones, and within 25% four times in five, though small ones can be far off."}, "notes": ["The gradients are for atoms at rest. Vzz is the tensor's principal value of largest size. A coupling is the size of eQVzz/h, for the isotope's tabulated quadrupole moment Q (Stone, IAEA, INDC(NDS)-0833, 2021). A site's number counts its element's sites in the structure's order.", "Spin–orbit coupling is left out, which can move the gradients at and beside Pb and In. In our tests it moved some heavy elements' by next to nothing, and Bi's in Bi₂Se₃ by over half.", "We haven't compared a gradient at Pb1 and Pb2 with measurement, so the known error doesn't cover it.", "The remaining notes are on the crystal's structure and ground state.", "Without spin–orbit coupling, the gap in r²SCAN of a compound of Pb, Bi or Po can be far wider than the real one, as it is in PbTe and Bi₂Te₃.", "With spin–orbit coupling a gap in r²SCAN is usually too narrow, so it needn't be nearer the real one than the gap without."], "caution": "Some of these results are doubtful; see the notes after them.", "values": {"sites": {"Pb1": {"Vzz_1e21_V_per_m2": -12.7, "asymmetry": 0.6}, "Pb2": {"Vzz_1e21_V_per_m2": 25.6, "asymmetry": 0.13}, "Sc": {"Vzz_1e21_V_per_m2": -0.81, "asymmetry": 0.17, "isotope": "45Sc", "quadrupole_coupling_size_MHz": 4.29, "highest_NQR_line_MHz": 0.916}, "In": {"Vzz_1e21_V_per_m2": -9.84, "asymmetry": 0.85, "Vzz_axis": "towards a neighbouring S", "isotope": "115In", "quadrupole_coupling_size_MHz": 184, "highest_NQR_line_MHz": 28.7}, "S1": {"Vzz_1e21_V_per_m2": -6.6, "asymmetry": 0.66, "isotope": "33S", "quadrupole_coupling_size_MHz": 11.1, "highest_NQR_line_MHz": 5.92}, "S2": {"Vzz_1e21_V_per_m2": -2.82, "asymmetry": 0.72, "isotope": "33S", "quadrupole_coupling_size_MHz": 4.72, "highest_NQR_line_MHz": 2.56}, "S3": {"Vzz_1e21_V_per_m2": 6.0, "asymmetry": 0.18, "isotope": "33S", "quadrupole_coupling_size_MHz": 10.1, "highest_NQR_line_MHz": 5.06}, "S4": {"Vzz_1e21_V_per_m2": -5.93, "asymmetry": 0.31, "isotope": "33S", "quadrupole_coupling_size_MHz": 9.95, "highest_NQR_line_MHz": 5.05}, "S5": {"Vzz_1e21_V_per_m2": 7.44, "asymmetry": 0.21, "isotope": "33S", "quadrupole_coupling_size_MHz": 12.5, "highest_NQR_line_MHz": 6.29}}}, "structure": {"cell": {"a": 3.898, "b": 17.276, "c": 12.961}, "sites": [["Pb", "4a", 0, 0.1236, 0], ["Pb", "4a", 0, 0.133, 0.3532], ["Sc", "4a", 0, 0.2092, 0.6366], ["In", "4a", 0, 0.4497, 0.2248], ["S", "4a", 0, 0.0515, 0.6086], ["S", "4a", 0, 0.2873, 1.0007], ["S", "4a", 0, 0.3074, 0.2705], ["S", "4a", 0, 0.3559, 0.6507], ["S", "4a", 0, 0.4855, 0.8886]], "relaxed_in": "r²SCAN", "starting_structure": "a calculated one from the Alexandria database"}, "ground_state": {"method": "r²SCAN", "program": "dft", "energy_above_hull_meV_per_atom": 18, "magnetic_order": "none"}, "notes_on_the_results": {"notes": ["By Löwdin's projections, In's p orbital along the axis of Vzz holds 0.57 electrons, and the two across it 0.51 each on average. These counts move charge from anions to cations, so they compare only between sites with like neighbours, and to about 0.03 electron. In our tests an imbalance of under 0.2 electron followed the gradient poorly.", "Where the asymmetry is near 1, Vzz's sign and axis say little."]}, "run_times": {"this_property": ["r²SCAN single point with electric field gradients (18 atoms, 120 k-points): 47 s on 4 vCPUs (Intel Xeon).", "r²SCAN single point (18 atoms, 120 k-points): 67 s on 4 vCPUs (Intel Xeon).", "Together these used 7.6 vCPU-minutes."]}}